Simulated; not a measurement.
{"formula": "Ca5Sn3S11", "space_group": "P-1", "property": "Bader charges", "method": {"name": "r²SCAN+rVV10, with Bader's analysis of the density", "program": "our DFT code", "known_error": "In our tests on over 100 crystals, our DFT code's and VASP's mean charges of an element differed by 0.01 e in the median, and by about 0.3 e at most, in perchlorates, where our DFT code's match a calculation with all the electrons."}, "notes": ["Sites are numbered by element in the order of the structure's list, and are given only where an element's atoms differ by 0.05 e or more.", "A Bader charge is not an oxidation state: in a salt it's usually smaller, and in an alloy it also counts how the atoms share the space.", "Our own script averages the atoms' charges, and gives any maximum of the density on a bond between two like atoms of a non-metal or metalloid to those atoms.", "The values leave out spin–orbit coupling.", "The remaining notes are on the crystal's structure and ground state.", "The gap in r²SCAN+rVV10 is typically 20 to 30% too narrow, by our tests."], "caution": "The crystal's structure or ground state is in some doubt; see the notes after the results.", "values": {"mean_charges_e": {"Ca": 1.56, "Sn": 1.59, "S": -1.14}, "charges_of_unlike_sites_e": {"S1": -1.16, "S2": -1.15, "S3": -1.11, "S4": -1.2, "S5": -1.04, "S6": -1.21, "S7": -1.18, "S8": -1.08, "S9": -1.12, "S10": -1.14, "S11": -1.18}, "mean_basin_volumes_Å3": {"Ca": 14.1, "Sn": 18.6, "S": 32.2}}, "structure": {"cell": {"a": 8.588, "b": 8.55, "c": 13.541, "alpha": 83.1, "beta": 86.9, "gamma": 76.83}, "sites": [["Ca", "2i", 0.0702, 0.4911, 0.2402], ["Ca", "2i", 0.1363, 0.947, 0.7782], ["Ca", "2i", 0.3034, 0.2446, 0.9801], ["Ca", "2i", 0.3637, 0.184, 0.5361], ["Ca", "2i", 0.4349, 0.552, 0.7325], ["Sn", "2i", 0.15, 0.7086, 0.4665], ["Sn", "2i", 0.2287, 0.7068, 0.018], ["Sn", "2i", 0.3877, 0.998, 0.2577], ["S", "2i", 0.0168, 0.2133, 0.8925], ["S", "2i", 0.0745, 0.2336, 0.6367], ["S", "2i", 0.1274, 0.6866, 0.6413], ["S", "2i", 0.1779, 0.5888, 0.8729], ["S", "2i", 0.1647, 0.1446, 0.1695], ["S", "2i", 0.3032, 0.4677, 0.4044], ["S", "2i", 0.3551, 0.4667, 0.1171], ["S", "2i", 0.2932, 0.9274, 0.431], ["S", "2i", 0.3724, 0.9022, 0.9484], ["S", "2i", 0.4139, 0.2367, 0.7711], ["S", "2i", 0.4388, 0.8715, 0.6643]], "relaxed_in": "r²SCAN+rVV10", "starting_structure": "a calculated one from the Alexandria database"}, "ground_state": {"method": "r²SCAN+rVV10", "program": "our DFT code", "energy_above_hull_meV_per_atom": 89, "magnetic_order": "none"}, "notes_on_the_results": {"notes": ["The remaining notes are on the crystal's structure and ground state.", "The crystal's relaxation moved far from the starting structure."]}, "run_times": {"this_property": ["Our DFT code, r²SCAN+rVV10 single point with Bader charges (38 atoms, 48 k-points): 50 s on 16 vCPUs (Intel Xeon)."]}}